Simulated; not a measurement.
{"formula": "Mg3Al7Si4O22", "space_group": "Amm2", "property": "electric field gradients and quadrupole couplings", "method": {"name": "r²SCAN", "program": "dft", "known_error": "In our tests on 74 crystals, none a known magnet or with a U, 83 quadrupole couplings lay typically 10% from the measured ones, but small ones can be far off, and in four salts with nearly degenerate d orbitals Fe's Mössbauer splittings were mostly 1.6 to 3 times too large."}, "notes": ["The gradients are for atoms at rest. Vzz is the tensor's principal value of largest size. A coupling is the size of eQVzz/h, for the isotope's tabulated quadrupole moment Q (Stone, IAEA, INDC(NDS)-0833, 2021). A site's number counts its element's sites in the structure's order.", "The gradients are those of the magnetic state, whose order, uneven filling of the orbitals or slight distortion can give a site a gradient or an asymmetry that the structure's symmetry forbids. Where it makes a site's atoms differ, the largest is given. An NQR line leaves out the hyperfine field of that order, which would split it.", "The remaining notes are on the crystal's structure and ground state.", "Where the moments lie on non-metals, the gap in r²SCAN can be far narrower than a hybrid functional's.", "r²SCAN can choose the wrong magnetic order, or give one to a crystal that really has none."], "caution": "Some of these results are doubtful; see the notes after them.", "values": {"sites": {"Mg1": {"Vzz_1e21_V_per_m2": 2.36, "asymmetry": 0.77, "isotope": "25Mg", "quadrupole_coupling_size_MHz": 11.4, "highest_NQR_line_MHz": 3.12}, "Mg2": {"Vzz_1e21_V_per_m2": 2.48, "asymmetry": 0.72, "isotope": "25Mg", "quadrupole_coupling_size_MHz": 11.9, "highest_NQR_line_MHz": 3.31}, "Mg3": {"Vzz_1e21_V_per_m2": -1.37, "asymmetry": 0.38, "isotope": "25Mg", "quadrupole_coupling_size_MHz": 6.58, "highest_NQR_line_MHz": 1.92}, "Mg4": {"Vzz_1e21_V_per_m2": 1.77, "asymmetry": 0.98, "isotope": "25Mg", "quadrupole_coupling_size_MHz": 8.52, "highest_NQR_line_MHz": 2.26}, "Al1": {"Vzz_1e21_V_per_m2": -3.21, "asymmetry": 0.81, "Vzz_axis": "towards a neighbouring O", "isotope": "27Al", "quadrupole_coupling_size_MHz": 11.4, "highest_NQR_line_MHz": 3.1}, "Al2": {"Vzz_1e21_V_per_m2": 4.82, "asymmetry": 0.6, "Vzz_axis": "along a", "isotope": "27Al", "quadrupole_coupling_size_MHz": 17.1, "highest_NQR_line_MHz": 4.83}, "Al3": {"Vzz_1e21_V_per_m2": 2.28, "asymmetry": 0.41, "Vzz_axis": "along a", "isotope": "27Al", "quadrupole_coupling_size_MHz": 8.09, "highest_NQR_line_MHz": 2.35}, "Al4": {"Vzz_1e21_V_per_m2": -3.55, "asymmetry": 0.55, "Vzz_axis": "towards a neighbouring O", "isotope": "27Al", "quadrupole_coupling_size_MHz": 12.6, "highest_NQR_line_MHz": 3.58}, "Al5": {"Vzz_1e21_V_per_m2": -4.06, "asymmetry": 0.31, "Vzz_axis": "towards a neighbouring O", "isotope": "27Al", "quadrupole_coupling_size_MHz": 14.4, "highest_NQR_line_MHz": 4.24}, "Si1": {"Vzz_1e21_V_per_m2": -2.81, "asymmetry": 0.38}, "Si2": {"Vzz_1e21_V_per_m2": 1.27, "asymmetry": 0.06}, "Si3": {"Vzz_1e21_V_per_m2": 1.12, "asymmetry": 0.4}, "Si4": {"Vzz_1e21_V_per_m2": 1.37, "asymmetry": 0.38}, "Si5": {"Vzz_1e21_V_per_m2": 4.31, "asymmetry": 0.78}, "O1": {"Vzz_1e21_V_per_m2": 26.6, "asymmetry": 0.26, "isotope": "17O", "quadrupole_coupling_size_MHz": 16.5, "highest_NQR_line_MHz": 4.88}, "O2": {"Vzz_1e21_V_per_m2": 9.11, "asymmetry": 0.15, "isotope": "17O", "quadrupole_coupling_size_MHz": 5.64, "highest_NQR_line_MHz": 1.68}, "O3": {"Vzz_1e21_V_per_m2": 9.54, "asymmetry": 0.14, "isotope": "17O", "quadrupole_coupling_size_MHz": 5.91, "highest_NQR_line_MHz": 1.77}, "O4": {"Vzz_1e21_V_per_m2": 26.6, "asymmetry": 0.23, "isotope": "17O", "quadrupole_coupling_size_MHz": 16.5, "highest_NQR_line_MHz": 4.9}, "O5": {"Vzz_1e21_V_per_m2": -3.81, "asymmetry": 0.92, "isotope": "17O", "quadrupole_coupling_size_MHz": 2.36, "highest_NQR_line_MHz": 0.633}, "O6": {"Vzz_1e21_V_per_m2": 4.19, "asymmetry": 0.81, "isotope": "17O", "quadrupole_coupling_size_MHz": 2.59, "highest_NQR_line_MHz": 0.708}, "O7": {"Vzz_1e21_V_per_m2": 4.75, "asymmetry": 0.81, "isotope": "17O", "quadrupole_coupling_size_MHz": 2.94, "highest_NQR_line_MHz": 0.803}, "O8": {"Vzz_1e21_V_per_m2": -3.16, "asymmetry": 0.55, "isotope": "17O", "quadrupole_coupling_size_MHz": 1.96, "highest_NQR_line_MHz": 0.557}, "O9": {"Vzz_1e21_V_per_m2": 5.61, "asymmetry": 0.32, "isotope": "17O", "quadrupole_coupling_size_MHz": 3.47, "highest_NQR_line_MHz": 1.02}, "O10": {"Vzz_1e21_V_per_m2": -4.35, "asymmetry": 0.25, "isotope": "17O", "quadrupole_coupling_size_MHz": 2.69, "highest_NQR_line_MHz": 0.797}, "O11": {"Vzz_1e21_V_per_m2": 3.61, "asymmetry": 0.16, "isotope": "17O", "quadrupole_coupling_size_MHz": 2.24, "highest_NQR_line_MHz": 0.668}, "O12": {"Vzz_1e21_V_per_m2": 6.79, "asymmetry": 0.93, "isotope": "17O", "quadrupole_coupling_size_MHz": 4.21, "highest_NQR_line_MHz": 1.12}, "O13": {"Vzz_1e21_V_per_m2": -2.49, "asymmetry": 0.58, "isotope": "17O", "quadrupole_coupling_size_MHz": 1.54, "highest_NQR_line_MHz": 0.437}, "O14": {"Vzz_1e21_V_per_m2": 5.99, "asymmetry": 0.39, "isotope": "17O", "quadrupole_coupling_size_MHz": 3.71, "highest_NQR_line_MHz": 1.08}, "O15": {"Vzz_1e21_V_per_m2": -2.68, "asymmetry": 0.31, "isotope": "17O", "quadrupole_coupling_size_MHz": 1.66, "highest_NQR_line_MHz": 0.489}, "O16": {"Vzz_1e21_V_per_m2": 7.26, "asymmetry": 0.14, "isotope": "17O", "quadrupole_coupling_size_MHz": 4.5, "highest_NQR_line_MHz": 1.34}, "O17": {"Vzz_1e21_V_per_m2": 5.89, "asymmetry": 0.75, "isotope": "17O", "quadrupole_coupling_size_MHz": 3.64, "highest_NQR_line_MHz": 1.0}, "O18": {"Vzz_1e21_V_per_m2": -1.12, "asymmetry": 0.72, "isotope": "17O", "quadrupole_coupling_size_MHz": 0.696, "highest_NQR_line_MHz": 0.193}, "O19": {"Vzz_1e21_V_per_m2": 5.52, "asymmetry": 0.33, "isotope": "17O", "quadrupole_coupling_size_MHz": 3.42, "highest_NQR_line_MHz": 1.0}, "O20": {"Vzz_1e21_V_per_m2": 6.36, "asymmetry": 0.59, "isotope": "17O", "quadrupole_coupling_size_MHz": 3.94, "highest_NQR_line_MHz": 1.12}}}, "structure": {"cell": {"a": 6.723, "b": 16.095, "c": 13.717}, "sites": [["Mg", "2a", 0, 0, 0], ["Mg", "2b", 0.5, 0, 0.295], ["Mg", "4d", 0, 0.121, 0.5083], ["Mg", "4e", 0.5, 0.1188, 0.7777], ["Al", "4d", 0, 0.1847, 0.3127], ["Al", "4d", 0, 0.1863, 0.0055], ["Al", "4e", 0.5, 0.187, 0.2844], ["Al", "8f", 0.2484, 0.2126, 0.6485], ["Al", "8f", 0.2498, 0.0963, 0.1477], ["Si", "2a", 0, 0, 0.3051], ["Si", "2b", 0.5, 0, 0.9898], ["Si", "4d", 0, 0.0973, 0.795], ["Si", "4e", 0.5, 0.0986, 0.4989], ["Si", "4e", 0.5, 0.1798, 0.9757], ["O", "2a", 0, 0, 0.5516], ["O", "2a", 0, 0, 0.7689], ["O", "2b", 0.5, 0, 0.5204], ["O", "2b", 0.5, 0, 0.7393], ["O", "4c", 0.1973, 0, 0.2336], ["O", "4c", 0.3001, 0, 0.0566], ["O", "4d", 0, 0.0836, 0.3662], ["O", "4d", 0, 0.0985, 0.1002], ["O", "4d", 0, 0.0998, 0.9148], ["O", "4d", 0, 0.2293, 0.604], ["O", "4d", 0, 0.2355, 0.4192], ["O", "4e", 0.5, 0.084, 0.9252], ["O", "4e", 0.5, 0.0952, 0.1909], ["O", "4e", 0.5, 0.1033, 0.3783], ["O", "4e", 0.5, 0.2251, 0.6901], ["O", "4e", 0.5, 0.2331, 0.8793], ["O", "8f", 0.1982, 0.1406, 0.7501], ["O", "8f", 0.2166, 0.1844, 0.2386], ["O", "8f", 0.2999, 0.1803, 0.0449], ["O", "8f", 0.3019, 0.1414, 0.5455]], "relaxed_in": "r²SCAN", "starting_structure": "a calculated one from the Alexandria database"}, "ground_state": {"method": "r²SCAN", "program": "dft", "energy_above_hull_meV_per_atom": 52, "magnetic_order": "ferromagnetic", "kind_of_order_is_decided_in_this_method": false}, "notes_on_the_results": {"notes": ["By Löwdin's projections, Al2's p orbital along the axis of Vzz holds 0.38 electrons, and the two across it 0.43 each on average; Al4's p orbital along the axis of Vzz holds 0.44 electrons, and the two across it 0.41 each on average; Al5's p orbital along the axis of Vzz holds 0.45 electrons, and the two across it 0.41 each on average. These counts move charge from anions to cations, so they compare only between sites with like neighbours, and to about 0.03 electron. In our tests an imbalance of under 0.2 electron followed the gradient poorly.", "Where the asymmetry is near 1, Vzz's sign and axis say little.", "The remaining notes are on the crystal's structure and ground state.", "The magnetic order is undecided, since the lowest states are too close to rank with confidence.", "The gap depends on the order: in r²SCAN and on the same k-points, another state, with opposed spins and no net moment, has a gap that is 0.06 eV wider."]}, "run_times": {"this_property": ["r²SCAN single point with electric field gradients (72 atoms, 64 k-points, spin-polarised): 65 s on 16 vCPUs (AMD EPYC).", "r²SCAN single point (72 atoms, 64 k-points, spin-polarised): 3.5 min on 16 vCPUs (Intel Xeon).", "Together these used 73 vCPU-minutes."]}}